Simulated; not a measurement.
{"material": "amorphous Ga₀.₆Ti₀.₄O₁.₇ on GaN", "family": "amorphous insulators on GaN and silicon carbide", "design": {"channel": "GaN", "host": "Ga", "guest": "Ti", "share": 0.4, "nitrogen": 0}, "what": "one cell of amorphous Ga₀.₆Ti₀.₄O₁.₇", "formula": "Ga26Ti17O73", "method": "Quenched from the melt with the learned potential PET-MAD, which also gave the vibrations, and relaxed with its cell in r²SCAN (our DFT code). The gap with vibrations is from one snapshot, so its difference from the gap at rest is noisy. A gap is at Γ. It passes over one filled level for every 20 anions, and up to as many empty ones that are spread over fewer than ten atoms. The optical permittivity is from r²SCAN in VASP.", "check_against_measurements": {"summary": "Barriers for holes were compared with 18 photoemission values from three groups, mostly of simple oxides on GaN. A change of insulator within one group's values was 0.63 eV off, against 1.03 eV for predicting no change, but among the metal oxides alone it was hardly better than predicting no change. Barriers for electrons failed the same check (1.6 eV off, no better than no change), and oxynitrides, the interface's own dipole and the other properties are unchecked.", "properties": {"barrier for holes": {"bar": "missed, with an error in a change of 0.63 eV, where 0.5 was allowed and predicting no change gives 1.03", "least_change_taken_as_resolved": "0.65 eV"}}, "failed": {"barrier for electrons": "an error in a change of 1.63 eV, against a bar of 0.50 and 1.60 for predicting no change"}}, "known_limit": "Against 12 measured cases on GaN and SiC, ten of this method's conduction edges were within about 0.8 eV, as often high as low. MgO's was about 3 eV too low, and that of an oxide of Al and Ti 1.5 eV too high. So a change in the barrier for electrons between insulators was no better than predicting none.", "caveats": ["By our own rule, a cell is partly crystallised if its cations' strongest Bragg peak is over half a perfect crystal's. Glassy ones have 0.15 to 0.4 of it, and some lie between.", "The hybrid's gaps of these glasses can miss those of real films by about 2 eV either way. Silica's is 9.9 eV against a measured 8.9 (Afanas'ev and Stesmans, 2000), and MgO's barriers on GaN are 2.3 eV for holes and 0.1 for electrons, against a measured 1.2 and 2.8 (Supardan and colleagues, 2019)."], "quench_ps": 15.0, "partly_crystallised": false, "density_g_cm3": 4.311, "optical_permittivity_zz": 3.862, "gap_ev": {"r2scan": 3.787, "hse06": 5.023, "dielectric_dependent_pbe0": 5.872, "dielectric_dependent_pbe0_with_vibrations": 5.52}, "cations": {"Ga": {"anions_around": 4.615, "median_bond_angstrom": 1.9}, "Ti": {"anions_around": 5.353, "median_bond_angstrom": 1.933}}, "largest_force_left_ev_angstrom": 0.033, "structure_from_learned_potential": {"lattice_angstrom": [[11.351, 0.0, 0.0], [0.0, 11.351, 0.0], [0.0, 0.0, 11.351]], "sites_fractional": [["O", 0.3442, 0.6383, 0.8031], ["Ti", 0.3797, 0.7291, 0.4304], ["O", 0.1298, 0.0691, 0.5875], ["Ga", 0.7254, 0.0252, 0.9369], ["Ga", 0.936, 0.6252, 0.1954], ["O", 0.0533, 0.8596, 0.4216], ["O", 0.8695, 0.6868, 0.048], ["Ga", 0.3805, 0.2851, 0.6132], ["Ga", 0.5087, 0.0644, 0.7056], ["O", 0.2496, 0.896, 0.1385], ["O", 0.9338, 0.9219, 0.6492], ["O", 0.5474, 0.0089, 0.5637], ["O", 0.7158, 0.1312, 0.0668], ["O", 0.3717, 0.6931, 0.0699], ["Ti", 0.5064, 0.4963, 0.464], ["O", 0.2062, 0.5519, 0.1583], ["O", 0.4904, 0.2855, 0.2132], ["Ga", 0.634, 0.0438, 0.1819], ["O", 0.6337, 0.7048, 0.9645], ["O", 0.5133, 0.2299, 0.6888], ["O", 0.2735, 0.1476, 0.2031], ["Ti", 0.1031, 0.4586, 0.0675], ["O", 0.1437, 0.3102, 0.1482], ["Ga", 0.9003, 0.762, 0.6357], ["O", 0.4266, 0.8622, 0.9122], ["O", 0.978, 0.767, 0.8069], ["Ga", 0.9487, 0.9388, 0.8172], ["Ga", 0.2417, 0.5219, 0.3166], ["O", 0.7722, 0.888, 0.8457], ["Ti", 0.5111, 0.9618, 0.418], ["O", 0.6273, 0.6994, 0.1907], ["Ga", 0.8387, 0.1747, 0.3751], ["Ti", 0.0141, 0.7262, 0.953], ["O", 0.2437, 0.7091, 0.3249], ["O", 0.4536, 0.0849, 0.3287], ["Ga", 0.9169, 0.285, 0.6272], ["O", 0.389, 0.4427, 0.5912], ["O", 0.7742, 0.2646, 0.7109], ["O", 0.5765, 0.0523, 0.8587], ["O", 0.7696, 0.7913, 0.5188], ["Ti", 0.074, 0.1693, 0.2148], ["O", 0.9036, 0.2968, 0.986], ["Ti", 0.3742, 0.2455, 0.327], ["O", 0.4682, 0.6338, 0.5616], ["Ga", 0.1575, 0.3632, 0.7731], ["O", 0.2784, 0.0659, 0.9782], ["Ga", 0.998, 0.8784, 0.2676], ["Ga", 0.155, 0.2086, 0.5024], ["O", 0.362, 0.0316, 0.7646], ["O", 0.7771, 0.3402, 0.3991], ["O", 0.6939, 0.9205, 0.0688], ["O", 0.6257, 0.2969, 0.9274], ["Ti", 0.7384, 0.7732, 0.1074], ["Ga", 0.3194, 0.5835, 0.6536], ["O", 0.0666, 0.3331, 0.5469], ["O", 0.1698, 0.5004, 0.6884], ["O", 0.082, 0.1372, 0.0293], ["O", 0.5832, 0.7844, 0.7102], ["O", 0.9881, 0.9011, 0.9891], ["Ga", 0.2103, 0.0795, 0.7311], ["Ti", 0.6398, 0.31, 0.7706], ["O", 0.0587, 0.0016, 0.1844], ["O", 0.8956, 0.452, 0.6107], ["O", 0.0117, 0.6659, 0.5746], ["O", 0.0964, 0.0277, 0.8352], ["O", 0.9032, 0.1581, 0.5254], ["Ti", 0.5411, 0.3419, 0.0565], ["O", 0.6785, 0.5619, 0.5265], ["O", 0.9137, 0.2123, 0.2277], ["Ga", 0.0532, 0.4999, 0.5651], ["Ga", 0.5276, 0.6408, 0.0791], ["Ga", 0.7747, 0.8741, 0.3803], ["O", 0.505, 0.3259, 0.4324], ["O", 0.1665, 0.3441, 0.9355], ["O", 0.6155, 0.4887, 0.3338], ["O", 0.3173, 0.2022, 0.4887], ["O", 0.5363, 0.7933, 0.4417], ["O", 0.6882, 0.1617, 0.3016], ["Ga", 0.226, 0.7298, 0.1635], ["Ti", 0.2496, 0.2258, 0.0382], ["Ga", 0.7706, 0.5045, 0.3921], ["Ti", 0.1291, 0.9689, 0.0266], ["O", 0.2649, 0.7123, 0.5512], ["O", 0.6896, 0.3589, 0.1536], ["O", 0.1223, 0.5501, 0.4234], ["Ti", 0.6274, 0.3193, 0.3093], ["O", 0.0167, 0.2738, 0.7643], ["O", 0.9715, 0.476, 0.147], ["O", 0.8749, 0.6061, 0.3407], ["O", 0.0567, 0.7424, 0.1791], ["O", 0.4013, 0.5706, 0.363], ["O", 0.8697, 0.0825, 0.8722], ["O", 0.1777, 0.7955, 0.9537], ["Ga", 0.3508, 0.9977, 0.2202], ["Ga", 0.8081, 0.2598, 0.1086], ["Ga", 0.1217, 0.7158, 0.4598], ["Ti", 0.6866, 0.7559, 0.8207], ["O", 0.7921, 0.667, 0.7254], ["O", 0.3952, 0.2676, 0.0062], ["O", 0.0753, 0.5784, 0.9551], ["O", 0.2796, 0.3657, 0.3263], ["O", 0.3666, 0.8905, 0.3633], ["O", 0.0925, 0.1502, 0.3667], ["O", 0.2552, 0.2442, 0.7167], ["Ga", 0.9889, 0.0052, 0.5179], ["Ga", 0.7615, 0.5193, 0.6643], ["O", 0.6412, 0.9413, 0.3144], ["O", 0.6385, 0.4656, 0.7472], ["Ga", 0.6196, 0.7244, 0.5631], ["Ti", 0.3253, 0.7391, 0.9189], ["Ti", 0.4312, 0.0136, 0.9447], ["Ti", 0.9833, 0.1936, 0.9041], ["O", 0.843, 0.8183, 0.2408], ["O", 0.8835, 0.9986, 0.3813], ["O", 0.5057, 0.4892, 0.0447], ["O", 0.4809, 0.0182, 0.1063]]}, "structure_after_r2scan": {"lattice_angstrom": [[11.327, -0.02, -0.044], [-0.02, 11.545, 0.057], [-0.044, 0.057, 11.176]], "sites_fractional": [["O", 0.3527, 0.6337, 0.8032], ["Ti", 0.3791, 0.7298, 0.4255], ["O", 0.1287, 0.0727, 0.5905], ["Ga", 0.7265, 0.0201, 0.938], ["Ga", 0.9368, 0.6215, 0.197], ["O", 0.0571, 0.8606, 0.4199], ["O", 0.8684, 0.6876, 0.0503], ["Ga", 0.3855, 0.2875, 0.608], ["Ga", 0.5134, 0.068, 0.7044], ["O", 0.2462, 0.9024, 0.1293], ["O", 0.9346, 0.9202, 0.6493], ["O", 0.553, 0.008, 0.5647], ["O", 0.7195, 0.1272, 0.0674], ["O", 0.3831, 0.6955, 0.0777], ["Ti", 0.5053, 0.4975, 0.464], ["O", 0.2029, 0.5529, 0.1478], ["O", 0.4909, 0.2819, 0.2164], ["Ga", 0.633, 0.0444, 0.1821], ["O", 0.6341, 0.7058, 0.9683], ["O", 0.5167, 0.2302, 0.6878], ["O", 0.2701, 0.1494, 0.202], ["Ti", 0.097, 0.4564, 0.0658], ["O", 0.1376, 0.3101, 0.1463], ["Ga", 0.9045, 0.7605, 0.637], ["O", 0.4135, 0.8656, 0.9103], ["O", 0.9843, 0.7653, 0.804], ["Ga", 0.9521, 0.9347, 0.8185], ["Ga", 0.2432, 0.5249, 0.309], ["O", 0.7772, 0.8839, 0.85], ["Ti", 0.5111, 0.961, 0.4186], ["O", 0.6349, 0.6994, 0.1999], ["Ga", 0.8372, 0.1733, 0.3778], ["Ti", 0.013, 0.7154, 0.9525], ["O", 0.2459, 0.7099, 0.3156], ["O", 0.4478, 0.0845, 0.3333], ["Ga", 0.916, 0.2902, 0.6246], ["O", 0.389, 0.4439, 0.5912], ["O", 0.778, 0.2682, 0.7165], ["O", 0.5774, 0.0487, 0.8604], ["O", 0.7708, 0.7907, 0.5207], ["Ti", 0.0704, 0.1708, 0.2147], ["O", 0.8982, 0.2991, 0.9829], ["Ti", 0.367, 0.2441, 0.3231], ["O", 0.4696, 0.6324, 0.5596], ["Ga", 0.1587, 0.3632, 0.7681], ["O", 0.2783, 0.0778, 0.9727], ["Ga", 0.0019, 0.877, 0.2642], ["Ga", 0.1521, 0.2118, 0.5061], ["O", 0.3656, 0.0371, 0.7625], ["O", 0.7765, 0.3394, 0.4046], ["O", 0.6898, 0.9195, 0.0711], ["O", 0.6246, 0.2971, 0.9311], ["Ti", 0.7407, 0.776, 0.1123], ["Ga", 0.3207, 0.5823, 0.6521], ["O", 0.0666, 0.3377, 0.5444], ["O", 0.1708, 0.5013, 0.686], ["O", 0.078, 0.1414, 0.0255], ["O", 0.586, 0.7809, 0.7119], ["O", 0.9986, 0.894, 0.9881], ["Ga", 0.2126, 0.0832, 0.7346], ["Ti", 0.6411, 0.3115, 0.7719], ["O", 0.0543, 0.0059, 0.184], ["O", 0.8957, 0.4545, 0.6096], ["O", 0.012, 0.6657, 0.5702], ["O", 0.1027, 0.0181, 0.8369], ["O", 0.9035, 0.1608, 0.5298], ["Ti", 0.5402, 0.3452, 0.0601], ["O", 0.6783, 0.5632, 0.5252], ["O", 0.9105, 0.2125, 0.2288], ["Ga", 0.0529, 0.5029, 0.5607], ["Ga", 0.5355, 0.6388, 0.0879], ["Ga", 0.7764, 0.8781, 0.3836], ["O", 0.5037, 0.3262, 0.4399], ["O", 0.168, 0.3494, 0.933], ["O", 0.6131, 0.4828, 0.3325], ["O", 0.3137, 0.2061, 0.4862], ["O", 0.534, 0.7957, 0.4436], ["O", 0.6855, 0.1612, 0.3064], ["Ga", 0.2225, 0.7324, 0.1506], ["Ti", 0.2478, 0.2324, 0.0346], ["Ga", 0.7689, 0.5015, 0.3913], ["Ti", 0.1276, 0.9795, 0.0252], ["O", 0.2658, 0.7099, 0.5477], ["O", 0.6886, 0.3555, 0.1572], ["O", 0.1234, 0.5523, 0.417], ["Ti", 0.6246, 0.3152, 0.318], ["O", 0.0189, 0.2718, 0.7623], ["O", 0.9688, 0.4736, 0.1526], ["O", 0.8692, 0.6067, 0.3404], ["O", 0.0541, 0.74, 0.1817], ["O", 0.4017, 0.5726, 0.359], ["O", 0.871, 0.0776, 0.8728], ["O", 0.182, 0.7559, 0.9707], ["Ga", 0.3483, 0.9992, 0.22], ["Ga", 0.8039, 0.2591, 0.1079], ["Ga", 0.122, 0.716, 0.4542], ["Ti", 0.6914, 0.7532, 0.8231], ["O", 0.7953, 0.6643, 0.7289], ["O", 0.3922, 0.2781, 0.008], ["O", 0.0523, 0.5651, 0.9468], ["O", 0.2832, 0.3705, 0.3183], ["O", 0.3667, 0.8891, 0.3574], ["O", 0.0907, 0.1525, 0.3686], ["O", 0.2568, 0.246, 0.7137], ["Ga", 0.9886, 0.0085, 0.521], ["Ga", 0.7626, 0.5206, 0.6658], ["O", 0.6413, 0.9428, 0.3157], ["O", 0.6381, 0.4638, 0.7458], ["Ga", 0.6209, 0.7229, 0.5626], ["Ti", 0.3333, 0.7296, 0.9222], ["Ti", 0.4273, 0.0139, 0.941], ["Ti", 0.9751, 0.1958, 0.9019], ["O", 0.8447, 0.8244, 0.2429], ["O", 0.882, 0.0023, 0.387], ["O", 0.5086, 0.4916, 0.0502], ["O", 0.4784, 0.0208, 0.106]]}, "run_times": ["r²SCAN and HSE06 on the channel's crystal in our DFT code (4 atoms): 11 s on 16 vCPUs (Intel Xeon).", "melt, quench and vibrations of the glass with PET-MAD, 6 runs (116 atoms): 2,229 to 3,043 s each on 4 vCPUs (AMD EPYC).", "r²SCAN relaxation of the glass in our DFT code, 6 runs (116 atoms): 221 to 448 s each on 16 vCPUs (AMD EPYC).", "levels of the glass in our DFT code, once with HSE06 and twice with dielectric-dependent PBE0, 6 runs (116 atoms): 527 to 951 s each on 16 vCPUs (AMD EPYC, Intel Xeon).", "melt and quench of the insulator on the channel with PET-MAD, 10 runs (293 atoms): 1,078 to 2,551 s each on 16 vCPUs (AMD EPYC, Intel Xeon).", "r²SCAN relaxation of the stack in our DFT code, 10 runs (383 atoms): 368 to 882 s each on 16 vCPUs (AMD EPYC, Intel Xeon)."]}